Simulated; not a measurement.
{"reaction": "TaMe5 → TaMe4 + Me", "what": "Loss of Me from pentamethyltantalum as a radical, in the gas", "ligands": {"Me": "methyl"}, "about": "Each species is calculated as one uncharged molecule in vacuum, in its lowest form found, whatever its form in a real solid, liquid or vapour. Molecules are chosen to fill series, and some have never been made.", "series": ["Loss of Me from MMe5 as a radical, in the gas", "Loss of X from TaX5 as a radical, in the gas", "Loss of Me from TaMeZ4 as a radical, in the gas", "Loss of Me from TaMeₙ as a radical, in the gas"], "method": {"program": "The DFT code, in Gaussian basis sets, with all electrons and scalar relativity (X2C).", "structures": "Shapes, conformers and spins were searched with the learned potential OrbMol-v2. The lowest few of each spin were then relaxed in PBE0-D3(BJ), which also gave the harmonic vibrations. That used x2c-TZVPPall on C and H, and the energies' basis on other atoms.", "energies": "Single points on those structures, each with a search for lower electronic states, in x2c-TZVPPall (quadruple zeta from K on) with added diffuse functions, and with no counterpoise correction. Open shells are unrestricted, and so is a singlet where that lowers it. Each species has the spin that is lowest in ωB97M-V, which is the main method. ωB97M(2) is a double hybrid. Its second-order term can fail badly for a partly filled d shell, above all in the first row.", "CCSD(T)": "On restricted Hartree–Fock orbitals, in x2c-TZVPPall, plus MP2's change on going to x2c-QZVPPall with added diffuse functions. Hf to Hg instead have cc-pwCVTZ-PP and cc-pwCVQZ-PP, with core potentials. The valence is correlated, with any shells just under it, and the rest is frozen. It isn't extrapolated to a complete basis.", "thermal_terms": "An ideal gas at 1 bar, of rigid rotors with PBE0-D3(BJ)'s unscaled harmonic vibrations. The entropy of modes under about 100 cm⁻¹ is damped by Grimme's formula. Only one conformer counts, so entropies and free energies of floppy molecules are rough. All the methods share these terms, and the spin–orbit shift.", "charges_and_bond_orders": "Intrinsic charges and spin populations come from the DFT code's own form of intrinsic atomic orbitals, and bond orders are Wiberg–Mayer indices in similar orbitals.", "spin_orbit_coupling": "Its shift is that of self-consistent two-component PBE0, in a triple-zeta basis with spin–orbit core potentials on heavy atoms. A light degenerate radical has its first-order lowering instead, and a free F, Cl or Br atom has its hydride's shift plus that lowering (an atom's from the DFT code's built-in PBE atom)."}, "check_against_measurements": "On 30 measured transition metals' bond enthalpies (nearly all to F, Cl or methyl, and none of them to Zr or Hf), ωB97M-V is off by a mean of 18 kJ/mol (4.8%), and passes the marks that were set beforehand. Its changes between like molecules are 23% off, and 47 of the 49 clear ones have the right sign. The other methods' mean errors are PBE0-D3(BJ) 3.7%, r²SCAN-D4 6.2%, ωB97M(2) 5.3%, CCSD(T) 3.8% on 25. CCSD(T)'s leaves out 1 case with a free Cu atom or opposed spins, withheld by a rule made after this check showed that such values can be far off.", "check_of_the_search": "Of 139 random reactions that were searched again, with 2.5 times the effort and other random starts, 0 of 263 species and 2 of 32 saddles came out over 4 kJ/mol lower. The largest fall in a barrier was 41 kJ/mol (13%). The reaction enthalpies moved by a mean of 0.1 kJ/mol (0.04%). That leaves out 1 whose repeat hadn't ended.", "products_less_reactants": {"enthalpy_at_298_K_kJ_per_mol": {"ωB97M-V": 233.1, "PBE0-D3(BJ)": 229.8, "r²SCAN-D4": 222.2, "ωB97M(2)": 242.5, "CCSD(T)": 238.0}, "agreement": "The 5 values agree on its sign. They span 20 kJ/mol, or 9% of ωB97M-V's.", "its_parts_kJ_per_mol": {"ωB97M-V electronic energy": 249.8, "spin–orbit shift": -0.1, "PBE0-D3(BJ) zero-point energy": -23.6, "heating to 298 K": 7.0}, "PBE0-D3(BJ)_entropy_at_298_K_J_per_mol_K": 174, "ωB97M-V_Gibbs_energy_at_1_bar_kJ_per_mol": {"298 K": 181, "500 K": 146, "700 K": 112}, "D3(BJ)_dispersion's_part_of_PBE0's_value_kJ_per_mol": 12.2}, "the_broken_bond_in_PBE0-D3(BJ)": {"ligand": "Me", "distances_Å": {"Ta–C": 2.164}, "bond_order": 0.89, "relaxed_force_constant_N_per_m": 193, "ligand's_intrinsic_charge_e": -0.31, "ligand's_Bader_charge_e": -0.47, "electronic_energy_to_part_the_unrelaxed_fragments_kJ_per_mol": 336, "their_relaxation_afterwards_kJ_per_mol": {"the rest": -53, "the ligand": -37}}, "ceilings_on_the_rate": {"method": "A rough ceiling, as no path was searched: the equilibrium constant, times the rate at which the two products would rejoin if every collision of hard spheres 5 Å across did so, and at most kT/h. A barrier to rejoining, a change of spin or the need to line up makes the real rate lower, perhaps by powers of ten. It's the forward rate alone, in the high-pressure limit, so a small molecule at a reactor's pressure can be far slower, and a surface far faster. The rates aren't checked against measurements, and an error of 10 kJ/mol changes one 8-fold at 300 °C. The methods share their entropies, whose error can be tenfold too, and isn't in the spread.", "200 °C": {"log10_of_the_rate_per_s": {"ωB97M-V": -6.6, "PBE0-D3(BJ)": -6.3, "r²SCAN-D4": -5.4, "ωB97M(2)": -7.7, "CCSD(T)": -7.2}, "spread_across_methods_in_powers_of_ten": 2.2, "in_ωB97M-V": {"set_by": "the products' parting", "ΔH_kJ_per_mol": 234, "log10_of_the_prefactor_of_exp(−ΔH/RT)_per_s": 19.2}}, "300 °C": {"log10_of_the_rate_per_s": {"ωB97M-V": -2.2, "PBE0-D3(BJ)": -1.9, "r²SCAN-D4": -1.2, "ωB97M(2)": -3.1, "CCSD(T)": -2.6}, "spread_across_methods_in_powers_of_ten": 1.8, "in_ωB97M-V": {"set_by": "the products' parting", "ΔH_kJ_per_mol": 233, "log10_of_the_prefactor_of_exp(−ΔH/RT)_per_s": 19.1}}, "400 °C": {"log10_of_the_rate_per_s": {"ωB97M-V": 0.9, "PBE0-D3(BJ)": 1.2, "r²SCAN-D4": 1.7, "ωB97M(2)": 0.2, "CCSD(T)": 0.5}, "spread_across_methods_in_powers_of_ten": 1.6, "in_ωB97M-V": {"set_by": "the products' parting", "ΔH_kJ_per_mol": 233, "log10_of_the_prefactor_of_exp(−ΔH/RT)_per_s": 19.0}}}, "species": [{"species": "TaMe5", "name": "pentamethyltantalum", "formula": "C5H15Ta", "spin": "singlet", "starts_relaxed": {"by the learned potential": 16, "by DFT, until clearly higher": 1}, "in_PBE0-D3(BJ)": {"bonds_to_the_centre": [{"ligand": "Me", "count": 4, "distances_Å": {"Ta–C": 2.163}, "bond_order": 0.89, "relaxed_force_constant_N_per_m": 194, "ligand's_intrinsic_charge_e": -0.31}, {"ligand": "Me", "count": 1, "distances_Å": {"Ta–C": 2.135}, "bond_order": 0.91, "relaxed_force_constant_N_per_m": 228, "ligand's_intrinsic_charge_e": -0.34}], "angles_degrees": {"C–Ta–C": [82, 112, 113, 135, 136]}, "centre's_charge_e": {"intrinsic": 1.59, "Bader": 2.37}, "dipole_moment_D": 1.35, "highest_filled_level_eV": -7.15, "orbital_gap_eV": 5.72, "zero_point_energy_kJ_per_mol": 458.5, "entropy_at_298_K_J_per_mol_K": 457, "strongest_harmonic_infrared_bands_[cm⁻¹,km/mol]": [[496, 53], [516, 70], [575, 49], [1196, 78], [3090, 66]], "atoms_Å": "Ta 0.000 0.000 0.000; C 0.094 1.225 1.780; H -0.417 2.179 1.612; H 1.106 1.441 2.131; H -0.431 0.700 2.588; C -2.003 -0.546 -0.497; H -2.026 -1.443 -1.128; H -2.515 0.255 -1.043; H -2.591 -0.761 0.404; C 0.614 1.854 -0.932; H 0.626 1.748 -2.022; H -0.120 2.629 -0.676; H 1.596 2.213 -0.616; C 1.444 -0.814 -1.390; H 2.468 -0.464 -1.238; H 1.450 -1.908 -1.347; H 1.140 -0.518 -2.402; C 0.923 -1.444 1.320; H 0.408 -1.470 2.285; H 0.825 -2.434 0.858; H 1.986 -1.274 1.509"}}, {"species": "TaMe4", "name": "tetramethyltantalum", "formula": "C4H12Ta", "spin": "doublet", "⟨S²⟩_in_ωB97M-V": 0.753, "starts_relaxed": {"by the learned potential": 16, "by DFT, until clearly higher": 1}, "in_PBE0-D3(BJ)": {"bonds_to_the_centre": [{"ligand": "Me", "count": 4, "distances_Å": {"Ta–C": 2.139}, "bond_order": 0.92, "relaxed_force_constant_N_per_m": 219, "ligand's_intrinsic_charge_e": -0.35}], "angles_degrees": {"C–Ta–C": [104, 120]}, "centre's_charge_e": {"intrinsic": 1.4, "Bader": 2.07}, "centre's_intrinsic_spin_population": 1.0, "dipole_moment_D": 0.0, "highest_filled_level_eV": -4.29, "orbital_gap_eV": 2.81, "zero_point_energy_kJ_per_mol": 356.7, "entropy_at_298_K_J_per_mol_K": 436, "strongest_harmonic_infrared_bands_[cm⁻¹,km/mol]": [[502, 58], [559, 173], [1188, 63], [3065, 38], [3085, 35]], "atoms_Å": "Ta 0.000 0.000 0.000; C -1.665 -1.319 0.246; H -1.499 -2.072 1.030; H -1.875 -1.853 -0.688; H -2.574 -0.763 0.506; C 0.149 1.025 1.871; H -0.735 1.640 2.090; H 1.024 1.687 1.879; H 0.277 0.318 2.699; C 1.591 -1.269 -0.658; H 1.763 -2.077 0.063; H 1.389 -1.731 -1.634; H 2.530 -0.710 -0.742; C -0.076 1.562 -1.458; H 0.846 2.161 -1.486; H -0.239 1.156 -2.463; H -0.909 2.244 -1.249"}}, {"species": "Me", "name": "methyl radical", "formula": "CH3", "smiles": "[CH3]", "spin": "doublet", "⟨S²⟩_in_ωB97M-V": 0.753}], "run_times": ["search over shapes, conformers and spins, with the learned potential OrbMol-v2, 3 runs (4 to 21 atoms): 14 to 87 s each on 4 vCPUs (AMD EPYC, Intel Xeon).", "PBE0-D3(BJ) relaxations and vibrations, in the DFT code, 2 runs (17 to 21 atoms): 262 to 590 s each on 8 vCPUs (AMD EPYC).", "single points in four functionals, with PBE0's charges and bond orders, in the DFT code, 2 runs (17 to 21 atoms): 155 to 285 s each on 8 vCPUs (AMD EPYC).", "PBE0-D3(BJ) relaxations and vibrations, in the DFT code (4 atoms): 14 s on 4 vCPUs (Intel Xeon).", "single points in four functionals, with PBE0's charges and bond orders, in the DFT code (4 atoms): 15 s on 4 vCPUs (AMD EPYC).", "PBE0 single points without and with spin–orbit coupling, in the DFT code (21 atoms): 17 s on 8 vCPUs (AMD EPYC).", "CCSD(T) in a triple-zeta basis, and MP2 in a quadruple-zeta one, in the DFT code, 2 runs (17 to 21 atoms): 242 to 737 s each on 32 vCPUs (AMD EPYC).", "PBE0 single points without and with spin–orbit coupling, in the DFT code, 2 runs (4 to 17 atoms): 3 to 103 s each on 4 vCPUs (AMD EPYC).", "CCSD(T) in a triple-zeta basis, and MP2 in a quadruple-zeta one, in the DFT code, in which at least one calculation stopped for want of memory (17 atoms): 194 s on 16 vCPUs (AMD EPYC).", "CCSD(T) in a triple-zeta basis, and MP2 in a quadruple-zeta one, in the DFT code (4 atoms): 4 s on 4 vCPUs (AMD EPYC).", "PBE0-D3(BJ) single points of the two unrelaxed fragments, in the DFT code (17 atoms): 20 s on 8 vCPUs (AMD EPYC)."]}